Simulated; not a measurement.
{"formula": "Cs3(B12H12)Cl", "space_group": "R-3m", "property": "Seebeck coefficient against doping and temperature", "of": {"carriers": "holes"}, "method": {"name": "Boltzmann equation at a constant relaxation time, on HSE06's bands with spin–orbit coupling, as our own script fitted them to its levels and r²SCAN's", "program": "The DFT code and BoltzTraP2 26.3.1", "known_error": "In our only tests with gaps over 1 eV in r²SCAN, on three oxides and TiCoSb, whose gaps reach 2.2 eV, it fell short of all 14 measured coefficients, typically by a third."}, "notes": ["BoltzTraP2 interpolated the bands from 104 k-points that symmetry leaves distinct, and misses further points near the edges by about 1 meV.", "Each mass is that of one parabolic band with as many holes and the same conductivity or Seebeck coefficient.", "The values without an axis are for grains of all orientations side by side.", "While one sign of carrier conducts, the coefficient depends on how the relaxation time changes with energy, and not on its length. The second set of values has scattering in proportion to the density of states, which in doped crystals missed measurements by more, nearly always falling short, and sometimes had the wrong sign.", "Doping only moves the Fermi level in the static crystal's bands, which is crude at 10²¹ per cm³. Phonon drag and polarons are left out, and whether the crystal can be so doped or so heated isn't calculated.", "The remaining notes are on the crystal's structure and ground state.", "The gap in r²SCAN is typically 20 to 30% too narrow, by our tests."], "caution": "Some of these results are doubtful; see the notes after them.", "values": {"net_doping_per_cm3": [1e+18, 1e+19, 1e+20, 1e+21], "seebeck_coefficient_microvolt_per_K": {"300 K": [768, 570, 371, 175], "600 K": [809, 610, 412, 211], "900 K": [828, 630, 431, 230]}, "seebeck_coefficient_with_scattering_by_density_of_states_microvolt_per_K": {"300 K": [750, 552, 356, 177], "600 K": [814, 615, 417, 218], "900 K": [831, 633, 434, 233]}, "seebeck_coefficient_by_axis_microvolt_per_K": {"a": {"300 K": [766, 568, 370, 174], "600 K": [809, 611, 412, 211], "900 K": [828, 630, 431, 230]}, "c": {"300 K": [772, 574, 376, 177], "600 K": [808, 610, 411, 209], "900 K": [828, 630, 431, 230]}}, "conductivity_over_relaxation_time_1e18_per_ohm_m_s": {"300 K": [0.0061, 0.061, 0.6, 5.7], "600 K": [0.0049, 0.049, 0.48, 4.6], "900 K": [0.004, 0.039, 0.39, 3.8]}, "conductivity_over_relaxation_time_by_axis_1e18_per_ohm_m_s": {"a": {"300 K": [0.0065, 0.065, 0.65, 6.0], "600 K": [0.0052, 0.052, 0.52, 4.9], "900 K": [0.0042, 0.042, 0.42, 4.0]}, "c": {"300 K": [0.0052, 0.052, 0.52, 5.0], "600 K": [0.0042, 0.042, 0.42, 4.0], "900 K": [0.0034, 0.034, 0.34, 3.2]}}, "fermi_level_below_the_valence_band_top_eV": {"300 K": [-0.17, -0.12, -0.05, 0.01], "600 K": [-0.4, -0.28, -0.16, -0.03], "900 K": [-0.63, -0.45, -0.27, -0.08]}, "conductivity_mass_in_electron_masses": {"300 K": [4.6, 4.6, 4.7, 5.0], "600 K": [5.8, 5.8, 5.8, 6.1], "900 K": [7.1, 7.1, 7.2, 7.5]}, "seebeck_mass_in_electron_masses": {"300 K": [8.4, 8.4, 8.3, 7.7], "600 K": [5.8, 5.8, 5.7, 5.3], "900 K": [4.5, 4.5, 4.4, 4.1]}, "highest_power_factor_over_relaxation_time_1e10_W_per_m_K2_s": {"300 K": 17, "600 K": 21, "900 K": 20}, "doping_at_that_power_factor_per_cm3": {"300 K": 9e+20, "600 K": 1e+21, "900 K": 1e+21}, "seebeck_coefficient_at_that_power_factor_microvolt_per_K": {"300 K": 181, "600 K": 211, "900 K": 230}, "gap_of_these_bands_eV": 6.35}, "structure": {"cell": {"a": 10.387, "c": 11.784}, "sites": [["Cs", "9d", 0.5, 0, 0.5], ["B", "18h", 0.0569, 0.9431, 0.3862], ["B", "18h", 0.0922, 0.9078, 0.5271], ["H", "18h", 0.0976, 0.9024, 0.306], ["H", "18h", 0.1575, 0.8425, 0.5473], ["Cl", "3a", 0, 0, 0]], "relaxed_in": "r²SCAN", "starting_structure": "a calculated one from the Materials Project"}, "ground_state": {"method": "r²SCAN", "program": "dft", "energy_above_hull_meV_per_atom": 0, "magnetic_order": "none"}, "notes_on_the_results": {"notes": ["The bands are r²SCAN's, corrected by a fit to HSE06's own levels at 36 k-points. Near the edges the fit misses a point that is left out of it by about 4 meV, on average.", "The bands have a gap of 6.35 eV, against a gap of 5.60 eV in r²SCAN with spin–orbit coupling.", "Within 0.3 eV of their top, the valence bands have maxima at the zone-boundary point k = (0.5, 0, 0.5) (3 valleys), at Γ (one valley, 0.03 eV lower) and at Γ (one valley, 0.13 eV lower). Here k is in the reciprocal axes of the conventional cell. Valleys with a barrier of under 15 meV between them count as one.", "The highest power factor is sought among the dopings of 10¹⁷ to 10²¹ per cm³ that give the coefficient the carriers' own sign, and leave the Fermi level within 0.5 eV of the gap. At 600 and 900 K it is still rising at one of those limits."]}, "run_times": {"this_property": ["r²SCAN+SOC single point with band energies, 4 runs (28 atoms, 32 k-points): from 10 s (bands at 6 k-points) to 38 s (bands at 103 k-points) on 16 vCPUs, summing to 87 s.", "Gaussian-process model of a hybrid's correction to the bands, 3 runs: 1 s each on 4 vCPUs (AMD EPYC), summing to 3 s.", "HSE06+SOC single point with band energies, 2 runs (28 atoms, 3×3×3 k-mesh, light settings): 4.3 min (bands at 18 k-points) and 7.0 min (bands at 12 k-points) on 16 vCPUs (Intel Xeon).", "BoltzTraP2, band interpolation and Boltzmann transport (28 atoms, 16 bands, 104 irreducible k-points): 4 s on 4 vCPUs (AMD EPYC).", "BoltzTraP2, band interpolation and search for valleys (28 atoms, 16 bands, 104 irreducible k-points): 2 s on 4 vCPUs (AMD EPYC).", "Together these used 3.4 vCPU-hours."]}}